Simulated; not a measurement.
{"property": "hyperfine couplings of a paramagnetic defect, as ESR and ENDOR would see them", "host": "α-quartz SiO₂", "formula": "SiO2", "defect": "Re on a site of Si", "symbol": "Re_Si", "charge": -1, "spin_S": "2", "method": "Every coupling is calculated by DFT, and not measured, in the plane-wave PAW program VASP 6.6.1 (a patched build), with the tensors as in Szász, Hornos, Marsman and Gali (Phys. Rev. B 88, 075202). Each is under its method's name: the screened hybrid HSE06; DD-PBE0, an unscreened hybrid with a share of 1/ε∞ = 0.417 of exact exchange (with ε∞ from r²SCAN in our DFT code); the meta-GGA r²SCAN; or the GGA PBEsol. With less exact exchange a trapped carrier tends to spread further. The cell has 144 sites, on r²SCAN's lattice from our DFT code, with the Γ point alone, a cutoff of 400 eV and the PAW files O, Re_pv and Si_GW. The starting structure and the spin came from an earlier search over sites, shapes and spins, in r²SCAN and HSE06 in our DFT code. HSE06 relaxed it at that spin, aiming at forces under 0.05 eV/Å. Each method was then made self-consistent at that one structure and spin, from HSE06's orbitals. The contact term includes VASP's perturbative term for the core's polarisation at O and Re, which VASP finds with a GGA's potential in every method. It leaves out the frozen core's polarisation at Si. No quadrupole coupling is given for Re, as the field gradient there depends too much on the PAW file or on spin–orbit coupling. No zero-field splitting is given, since this method can't give one for spins on heavier atoms or on separate anions. The calculation is scalar-relativistic, with no spin–orbit coupling, and so has no g shift and no orbital term. It has no vibrations either. Nuclear spins, moments and abundances are from EasySpin's table, after Stone (IAEA INDC(NDS)-0658 and 0650).", "lab_check": "For transition-metal guests' own nuclei, the method missed its check against 28 measured couplings: HSE06's median error in a coupling's size was 39%, with 8 within 30%. DD-PBE0's was 39%, r²SCAN's 51% and PBEsol's 48%. Even the 16 d³ and d⁵ ions of V to Fe, which have little orbital moment, were all too small in size in HSE06, by 30 to 57%. The 5 d⁷ and d⁸ ions of Co, Ni and Cu, whose orbital term is left out, were all too large, by 15 to 216%. For nuclei other than transition-metal guests' own, the method passed its check against 73 measured couplings of 45 centres: HSE06's median error in a coupling's size was 7%, with 65 within 30%. DD-PBE0's was 7%, r²SCAN's 10% and PBEsol's 19%. HSE06's median error in 16 measured quadrupole couplings' sizes was 8%, and 58 of 71 centres had the point group of their source's model. Signs weren't checked, and many of the measured values were read from abstracts or from others' tables. Another 8 measured centres have no finished calculation.", "known_error": "In tests in HSE06 on a few centres, the largest coupling of the atom with the most spin changed by up to 7% in a cell twice as large (5 centres, in SiC, AlN, Si₃N₄ and HfO₂), by up to 3% with a higher cutoff and finer grids (9 centres), and by under 1% when relaxed further (10). In the first two of those tests, weaker couplings changed by up to 11% and 6%. All of those were at the Γ point. For five more centres in smaller cells of InGaZnO₄, In₂O₃ and ZnO, three of them at a mean-value point, the higher cutoff and finer grids changed none by over 4%. In narrower gaps the spin reaches further, and the errors are larger: for Se⁺ in Si, in PBEsol, 512 sites on a mesh changed the nearest Si's coupling by about 20%, and a weaker one by over a factor of two. Each PAW file was tested on a few small radicals or free ions, against all-electron X2C in PySCF in the same functional, with the coupling's operator by our own code. Each isotope below has VASP's error in a for the worst test with s-like spin, and for the worst with pure p or d spin, whose a comes from polarisation alone, where there was such a test. Those errors are percentages of the all-electron HSE06 value, and a positive one lies on the side away from zero. With p or d spin, much of r²SCAN's and PBEsol's difference from HSE06 in a is this error in the core's treatment, so b and the atoms' spins compare the functionals more fairly. The field gradients weren't tested in that way. Quadrupole couplings of B, Zn, Ga, Ge and In may be somewhat off. Searching 47 defects again, with three times the random moves, found a state that was over 0.1 eV lower at 5 of their 154 stable charges (3%), all in oxides.", "definitions": "Couplings are for H = S·A·I, with the state's whole spin S, and include the sign of the isotope's magnetic moment. The isotropic part a is the contact term. The axial part b is half of the dipolar principal value of largest size, so an axial tensor has a + 2b along its axis and a − b across it. At g = 2, 28.0 MHz splits a line by 1 mT. Vzz is the electric field gradient's principal value of largest size, and η is |Vxx − Vyy|/|Vzz|. In the methods other than HSE06, b and Vzz are from the principal values whose axes lie nearest to HSE06's. An atom's spin is the net spin, in electrons, of all the space that is nearer to it than to any other atom, so a vacancy's is shared among its neighbours. The parts by angular momentum are those within its PAW sphere, which misses much of a diffuse orbital and can take in some of a neighbour's. Places are in Å from the defect's middle. They and the axes are in the Cartesian frame of the primitive cell below. A small v is a vacancy.", "notes": ["Another state, with S = 1, was relaxed too, and in HSE06 lies 0.04 eV above this one, which is too close to tell which is the ground state.", "Spin lies in the d shell of Re. Except in high-spin d⁵ and octahedral d³, the missing orbital term can change its couplings by up to a factor of three, or even their sign.", "No a is given for Re. ", "Re's b may be too large, through its PAW file."], "structure_in_HSE06": {"in_words": "One Re lies on a 4-fold site of Si, with 4 O at 1.95 to 1.98 Å.", "atoms_as_element_x_y_z_spin": ["Re 0.00 0.00 0.00 3.17", "O -1.33 1.29 -0.61 0.18", "O 1.83 -0.39 0.56 0.18", "O 0.35 -0.85 -1.75 0.18", "O -0.92 -0.14 1.75 0.18"]}, "spin_on_all_atoms_by_element": {"HSE06": {"O": 0.78, "Re": 3.17, "Si": 0.05}, "DD-PBE0": {"O": 0.72, "Re": 3.23, "Si": 0.04}, "r²SCAN": {"O": 0.83, "Re": 3.11, "Si": 0.06}, "PBEsol": {"O": 0.91, "Re": 3.02, "Si": 0.07}}, "isotopes": {"¹⁸⁷Re": {"I": "5/2", "γ/2π_MHz/T": 9.817, "Q_barn": 2.07, "natural_abundance_percent": 62.6, "tests_on_radicals": {"with pure d spin": {"all_electron_a_in_HSE06_MHz": -1908, "VASP's_error_percent": {"HSE06": -3, "r²SCAN": 2, "PBEsol": 18}}}}, "¹⁷O": {"I": "5/2", "γ/2π_MHz/T": -5.774, "Q_barn": -0.0256, "natural_abundance_percent": 0.038, "tests_on_radicals": {"with s-like spin": {"all_electron_a_in_HSE06_MHz": -275, "VASP's_error_percent": {"HSE06": 3, "r²SCAN": 15, "PBEsol": 6}}, "with pure p spin": {"all_electron_a_in_HSE06_MHz": -58.8, "VASP's_error_percent": {"HSE06": 5, "r²SCAN": 69, "PBEsol": 19}}, "VASP's_error_in_b_in_HSE06_percent": 2}}, "²⁹Si": {"I": "1/2", "γ/2π_MHz/T": -8.465, "natural_abundance_percent": 4.6832, "tests_on_radicals": {"with s-like spin": {"all_electron_a_in_HSE06_MHz": -416, "VASP's_error_percent": {"HSE06": 1, "r²SCAN": -5, "PBEsol": 2}}, "with pure p spin": {"all_electron_a_in_HSE06_MHz": -145, "VASP's_error_percent": {"HSE06": 3, "r²SCAN": -15, "PBEsol": 8}}, "VASP's_error_in_b_in_HSE06_percent": -1}}}, "about_the_shells": "No symmetry was imposed on the runs. The approximate point group has those of the crystal's operations that keep the nearby atoms within 0.07 Å (0.2 Å in a flexible network, if its bonds match), and the main spins and their couplings within 15%, in HSE06 or on a mesh if one was run. Spins and tensors are averaged over it, since the supercell and its k-point often have less symmetry than the defect. Where they split like nuclei by more than that, the group found is too low. A shell is the nuclei of one element that lie about as far from the defect's middle and whose principal values match within about 5% of the largest, by symmetry or by chance. Its values are their mean, and its place, neighbours and axis are those of one of them. Only the defect's own atoms, those with the most spin and the most strongly coupled are given, and none that lies nearly as close to the defect's image in the next cell. The values are for one frozen structure, whose spin can be gathered on fewer atoms than ESR finds. A real centre that hops or tunnels between like distortions shows their average, and one on another of the host's sites may differ.", "approximate_point_group": "C2", "shells": [{"nucleus": "¹⁸⁷Re", "count": 1, "role": "the defect's own and the one with the most spin in HSE06", "place_Å": "0.00 0.00 0.00", "neighbours": "4 O at 1.95 to 1.98 Å", "spin_on_each_atom": {"HSE06": 3.168, "DD-PBE0": 3.233, "r²SCAN": 3.108, "PBEsol": 3.015}, "spin_in_its_sphere_in_HSE06": {"s": 0.092, "p": 0.046, "d": 2.897}, "axial_b_MHz": {"HSE06": -7.17, "DD-PBE0": -4.92, "r²SCAN": -4.52, "PBEsol": -11.3}, "axis_of_b_in_HSE06": "0.86 -0.50 0.09"}, {"nucleus": "¹⁷O", "count": 2, "place_Å": "0.35 -0.85 -1.75", "from_the_nearest_atom_with_the_most_spin_Å": 1.97, "neighbours": "1 Si at 1.58 Å and 1 Re at 1.97 Å", "spin_on_each_atom": {"HSE06": 0.176, "DD-PBE0": 0.165, "r²SCAN": 0.187, "PBEsol": 0.2}, "spin_in_its_sphere_in_HSE06": {"s": 0.002, "p": 0.073}, "isotropic_a_MHz": {"HSE06": -4.48, "DD-PBE0": -4.56, "r²SCAN": -9.5, "PBEsol": -4.14}, "core's_part_of_a_in_HSE06_MHz": 3.43, "axial_b_MHz": {"HSE06": 2.52, "DD-PBE0": 2.42, "r²SCAN": 2.62, "PBEsol": 2.61}, "principal_values_in_HSE06_MHz": [-9.38, -4.6, 0.55], "quadrupole_coupling_eQVzz/h_MHz": {"HSE06": -3.83, "DD-PBE0": -3.92, "r²SCAN": -3.62, "PBEsol": -3.55}, "η_in_HSE06": 0.58}, {"nucleus": "²⁹Si", "count": 2, "place_Å": "-1.76 2.05 -1.91", "from_the_nearest_atom_with_the_most_spin_Å": 3.31, "neighbours": "4 O at 1.57 to 1.63 Å", "spin_on_each_atom": {"HSE06": 0.014, "DD-PBE0": 0.012, "r²SCAN": 0.016, "PBEsol": 0.019}, "spin_in_its_sphere_in_HSE06": {"s": 0.004, "p": 0.006, "d": 0.005}, "isotropic_a_MHz": {"HSE06": -7.99, "DD-PBE0": -7.03, "r²SCAN": -8.69, "PBEsol": -9.86}, "axial_b_MHz": {"HSE06": -0.67, "DD-PBE0": -0.67, "r²SCAN": -0.68, "PBEsol": -0.67}, "principal_values_in_HSE06_MHz": [-9.33, -7.73, -6.9], "axis_of_b_in_HSE06": "-0.38 0.70 -0.60"}, {"nucleus": "¹⁷O", "count": 2, "place_Å": "-1.33 1.29 -0.61", "from_the_nearest_atom_with_the_most_spin_Å": 1.95, "neighbours": "1 Si at 1.57 Å and 1 Re at 1.95 Å", "spin_on_each_atom": {"HSE06": 0.175, "DD-PBE0": 0.164, "r²SCAN": 0.185, "PBEsol": 0.199}, "spin_in_its_sphere_in_HSE06": {"s": 0.002, "p": 0.067}, "isotropic_a_MHz": {"HSE06": -4.49, "DD-PBE0": -4.56, "r²SCAN": -9.37, "PBEsol": -3.95}, "core's_part_of_a_in_HSE06_MHz": 3.14, "axial_b_MHz": {"HSE06": 2.38, "DD-PBE0": 2.28, "r²SCAN": 2.45, "PBEsol": 2.49}, "principal_values_in_HSE06_MHz": [-8.6, -5.14, 0.28], "axis_of_b_in_HSE06": "-0.23 0.92 -0.33", "quadrupole_coupling_eQVzz/h_MHz": {"HSE06": -3.98, "DD-PBE0": -4.06, "r²SCAN": -3.75, "PBEsol": -3.72}, "η_in_HSE06": 0.16}, {"nucleus": "²⁹Si", "count": 2, "place_Å": "1.10 -2.22 -2.00", "from_the_nearest_atom_with_the_most_spin_Å": 3.18, "neighbours": "4 O at 1.58 to 1.63 Å", "spin_on_each_atom": {"HSE06": 0.01, "DD-PBE0": 0.009, "r²SCAN": 0.011, "PBEsol": 0.015}, "spin_in_its_sphere_in_HSE06": {"s": 0.003, "p": 0.004, "d": 0.004}, "isotropic_a_MHz": {"HSE06": -6.32, "DD-PBE0": -5.38, "r²SCAN": -6.95, "PBEsol": -8.35}, "axial_b_MHz": {"HSE06": -0.71, "DD-PBE0": -0.69, "r²SCAN": -0.71, "PBEsol": -0.73}, "principal_values_in_HSE06_MHz": [-7.74, -5.86, -5.37], "axis_of_b_in_HSE06": "-0.28 0.77 0.57"}, {"nucleus": "¹⁷O", "count": 2, "place_Å": "2.18 -1.87 -3.17", "from_the_nearest_atom_with_the_most_spin_Å": 4.28, "neighbours": "2 Si at 1.62 to 1.63 Å", "spin_on_each_atom": {"HSE06": 0.006, "DD-PBE0": 0.005, "r²SCAN": 0.007, "PBEsol": 0.008}, "spin_in_its_sphere_in_HSE06": {"p": 0.004}, "isotropic_a_MHz": {"HSE06": -0.7, "DD-PBE0": -0.6, "r²SCAN": -0.93, "PBEsol": -0.98}, "core's_part_of_a_in_HSE06_MHz": 0.17, "axial_b_MHz": {"HSE06": -0.32, "DD-PBE0": -0.29, "r²SCAN": -0.36, "PBEsol": -0.38}, "principal_values_in_HSE06_MHz": [-1.33, -0.42, -0.34], "axis_of_b_in_HSE06": "-0.58 0.51 0.64", "quadrupole_coupling_eQVzz/h_MHz": {"HSE06": -4.69, "DD-PBE0": -4.78, "r²SCAN": -4.47, "PBEsol": -4.44}, "η_in_HSE06": 0.37}, {"nucleus": "¹⁷O", "count": 2, "place_Å": "-2.65 1.09 -2.85", "from_the_nearest_atom_with_the_most_spin_Å": 4.04, "neighbours": "2 Si at 1.60 to 1.62 Å", "spin_on_each_atom": {"HSE06": 0.003, "DD-PBE0": 0.003, "r²SCAN": 0.004, "PBEsol": 0.005}, "spin_in_its_sphere_in_HSE06": {"p": 0.002}, "isotropic_a_MHz": {"HSE06": -0.86, "DD-PBE0": -0.72, "r²SCAN": -1.06, "PBEsol": -1.19}, "core's_part_of_a_in_HSE06_MHz": 0.07, "axial_b_MHz": {"HSE06": -0.23, "DD-PBE0": -0.22, "r²SCAN": -0.24, "PBEsol": -0.25}, "principal_values_in_HSE06_MHz": [-1.32, -0.65, -0.61], "axis_of_b_in_HSE06": "0.59 -0.15 0.80", "quadrupole_coupling_eQVzz/h_MHz": {"HSE06": -5.25, "DD-PBE0": -5.34, "r²SCAN": -5.01, "PBEsol": -4.98}, "η_in_HSE06": 0.35}, {"nucleus": "¹⁷O", "count": 2, "place_Å": "-3.46 0.21 0.78", "from_the_nearest_atom_with_the_most_spin_Å": 3.55, "neighbours": "2 Si at 1.59 to 1.62 Å", "spin_on_each_atom": {"HSE06": 0.006, "DD-PBE0": 0.005, "r²SCAN": 0.006, "PBEsol": 0.008}, "spin_in_its_sphere_in_HSE06": {"p": 0.002}, "isotropic_a_MHz": {"HSE06": -0.71, "DD-PBE0": -0.49, "r²SCAN": -0.9, "PBEsol": -1.26}, "core's_part_of_a_in_HSE06_MHz": 0.06, "axial_b_MHz": {"HSE06": -0.24, "DD-PBE0": -0.23, "r²SCAN": -0.23, "PBEsol": -0.24}, "principal_values_in_HSE06_MHz": [-1.18, -0.51, -0.43], "axis_of_b_in_HSE06": "0.96 -0.08 -0.27", "quadrupole_coupling_eQVzz/h_MHz": {"HSE06": -5.75, "DD-PBE0": -5.85, "r²SCAN": -5.52, "PBEsol": -5.47}, "η_in_HSE06": 0.05}], "agreement_between_methods": {"about": "Each is against HSE06. The overlap is 1 − Σ|s − s′|/Σ(|s| + |s′|) over all atoms, and is 1 where their spins are the same. The counts and the mean are over the shells above that have a principal value of 5 MHz or more in HSE06, and the mean is of the changes' sizes, in the principal value whose axis lies nearest to that of HSE06's largest.", "DD-PBE0": {"overlap_of_the_atoms'_spins": 0.98, "shells_with_the_same_sign_of_a": "4 of 4", "same_strongest_shell": true, "mean_change_in_the_largest_principal_value_percent": 7}, "r²SCAN": {"overlap_of_the_atoms'_spins": 0.98, "shells_with_the_same_sign_of_a": "4 of 4", "same_strongest_shell": true, "mean_change_in_the_largest_principal_value_percent": 34}, "PBEsol": {"overlap_of_the_atoms'_spins": 0.96, "shells_with_the_same_sign_of_a": "4 of 4", "same_strongest_shell": false, "mean_change_in_the_largest_principal_value_percent": 13}}, "host_crystal": {"space_group": "P3_221", "primitive_cell_Å": ["4.9192 0.0000 0.0000", "-2.4596 4.2602 0.0000", "0.0000 0.0000 5.4160"], "supercell_matrix": [[-2, 1, 0], [-2, -3, 0], [2, 1, 2]], "nearest_image_Å": 13}, "run_times": ["a rough start in PBEsol or PBEsol+U, an HSE06 relaxation, and the couplings in HSE06 and then in the three other methods, in VASP (144 atoms): 5,809 s on 16 vCPUs (AMD EPYC).", "a rough start in PBEsol or PBEsol+U and an HSE06 relaxation of the other state, in VASP (144 atoms): 2,714 s on 16 vCPUs (AMD EPYC)."]}